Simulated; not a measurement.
{"formula": "PdIn6Sb2", "space_group": "P-62m", "property": "band gap", "method": {"name": "HSE06, without phonons or spin–orbit coupling, but for the values that name the coupling", "program": "dft", "known_error": "In our tests HSE06 closed several narrow gaps, of up to 0.3 eV, and an optical one of 0.75 eV. A zero can also be false where the real crystal has a lower symmetry."}, "values": {"band_gap_eV": 0.0, "band_gap_with_spin_orbit_eV": 0.0}, "structure": {"cell": {"a": 7.801, "c": 4.276}, "sites": [["Pd", "1a", 0, 0, 0], ["In", "3f", 0.3735, 0, 0], ["In", "3g", 0.7605, 0, 0.5], ["Sb", "2d", "1/3", "2/3", 0.5]], "relaxed_in": "r²SCAN+rVV10", "starting_structure": "a calculated one from the Alexandria database"}, "ground_state": {"method": "r²SCAN+rVV10", "program": "dft", "energy_above_hull_meV_per_atom": 123, "band_gap_eV": 0.0, "band_gap_with_spin_orbit_eV": 0.0, "magnetic_order": "none"}, "notes_on_the_results": {"notes": ["When HSE06 is made self-consistent with spin–orbit coupling, there is still no gap."]}, "run_times": {"this_property": ["HSE06 single point with band energies (9 atoms, 112 k-points, bands at 7 k-points): 88 s on 16 vCPUs (Intel Xeon).", "r²SCAN+SOC single point with band energies (9 atoms, 200 k-points, with a search for the band edges over many further k-points): 29 s on 16 vCPUs (Intel Xeon).", "HSE06+SOC single point with band energies (9 atoms, 112 k-points, bands at 3 k-points): 4.2 min on 32 vCPUs (AMD EPYC).", "r²SCAN single point, 2 runs (9 atoms): 8 s (54 k-points) and 28 s (588 k-points) on 4 vCPUs (Intel Xeon).", "r²SCAN single point with band energies (9 atoms, 225 k-points, bands at 116 k-points): 14 s on 16 vCPUs (Intel Xeon).", "Together these used 2.9 vCPU-hours."]}}